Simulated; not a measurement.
{"film": "RhSi", "face": "MnP-type RhSi(011)", "precursor": "Rh(CH2CHCH2)(CO)2", "co_reactants": ["SiHCl3", "H2"], "about": "A calculated cycle of thermal atomic layer deposition (ALD), in growth on one face of the film itself, so it says nothing of nucleation on another material. Its values are calculated, and use a measurement only where they say so. The precursor and the process may never have been tried, and volatility wasn't calculated. * marks an adsorbed species, (g) a gas and (s) a solid. Formulas show which atoms are joined, and no multiple bonds.", "caveat": "In rev-vdW-DF2's tests of this slab with Cl, CO and an adatom, a finer k-mesh than the energies' moved an energy of adsorption by up to 0.02 eV (1.2%), and more held layers by 0.05 eV (3.8%), where the percentages are of those energies' mean size. The film is taken to be this form of the crystal, though it may grow in another, or be amorphous.", "series": ["Thermal ALD on MnP-type RhSi(011) with SiHCl3 and then H2, in which the metal's precursor changes", "Thermal ALD on MnP-type RhSi(011) from Rh(CH2CHCH2)(CO)2, in which the co-reactant changes", "Thermal ALD from Rh(CH2CHCH2)(CO)2 and SiHCl3 and then H2, in which the film or its face changes"], "conditions": "Rh(CH2CHCH2)(CO)2 at 10 Pa for 2 s, then SiHCl3 at 100 Pa for 10 s, then H2 at 100 Pa for 10 s, each followed by 5 s in vacuum.", "method": {"slab": "The slab was cut from the crystal at rev-vdW-DF2's lattice (a = 5.570, b = 3.107, c = 6.393 Å), and is 7.0 Å thick, with its lowest 50% of atoms held and Si outermost. In rev-vdW-DF2 it had the lowest surface energy of 38 endings of 9 low-index faces that aren't polar, each in its smallest cell, at chemical potentials midway between those of the film's equilibria with its two neighbouring solids.", "dft": "Plane-wave PAW DFT in our DFT code. Each adsorbed fragment and each step was calculated alone on a slab about 11 to 14 Å wide. Learned potentials proposed poses and paths, and rev-vdW-DF2 gave the structures and the adsorbates' harmonic vibrations. r²SCAN+rVV10, optB88-vdW and RPBE are single points on those. optB88-vdW is close kin to rev-vdW-DF2, so their agreement shows little. RPBE has no dispersion, and can leave a molecule unbound on those structures, which acts as a false barrier to its landing, so its kinetics means little for bulky precursors.", "network": "The steps were listed by rule: the loss of each ligand, the scissions of small fragments, chosen transfers of H and of ligands, and the ways to volatile products. A step outside that list may be faster. A metal complex or silane that any of our cycles doses is taken only in the pose in which it lands, even where a step makes it on the face. Some have a form that is lower by 0.2 to about 2 eV, so such a step can be far too slow. A larger ligand breaks down only by the one or two routes that a rough search with the learned potential PET-MAD found easiest, and takes H in one order. That choice matters: for one Ru precursor, adding other cycles' carbon fragments cut the growth 7 to 600 times, and the precursor's own deposition thousands of times.", "rates": "Harmonic transition-state theory, on the adsorbates' own modes less a saddle's lowest, with those under 50 cm⁻¹ raised to that, and ideal gases with their full entropy. There's no tunnelling, and equivalent paths count once. Diffusion and a molecule's landing in its adsorbed state are assumed to have no barrier. An atom joins or leaves a solid, with no barrier, as a bare adatom. On a flat face a lone one usually lies well above the solid, so the last ligand may leave more easily at a real step or island. A metal atom can also do so with one of the face's O, as at a kink, and in a further run with one halogen. Either can give etching, which may or may not be real. Where DFT's layers of a compound film's own elements, or of Al or Zn, gather into islands, atoms also pass straight between those and the solids, which can speed etching as well as growth, though a step's values are a lone adatom's. Other atoms first have to leave theirs.", "simulation": "Our own mean-field rate equations, with 15 sites a nm² and nothing fitted to measurements, ran from the clean face for up to 100 cycles. Residues can go on building up for thousands, so even a growth that isn't marked as still changing may later fall, or stop. By-products never return, one with a metal, Si or B but no C or H leaves no faster than its vapour pressure in that functional allows (where it isn't also a reactant, and the calculated solids and 100 Pa of O2 can make it up; RPBE's is often many powers of ten above the others', and can give false etching), and the face keeps its structure. In a cycle, residues stay on top and block the face, and a solid that their chemical potentials favour is only noted. The precursor was also run by itself, on the steps that all its cycles on this face share, and once more with its metal's carbides, nitrides, oxides and phosphides free to grow and one atomic layer of the film within reach. Any carbon of its own can also become graphite, with no barrier, in a third such run, and in no other. In those three its own O, and its N except on a nitride, are crowded as its other fragments are. No other solid has a surface of its own, so the model can miss the growth of an oxide that ends a real window. The cycles ended sooner only where they repeated exactly, or were very slow to integrate. Any others are marked as still changing if their deposit varied by over 5% plus 0.005 atoms a nm² in the last 30, unless they swing. A swing's mean can depend on the time steps. The metal and each calculated compound of the film's two elements can grow, with no barrier to nucleation or to mixing, though a bare metal atom reaches a compound only through its pure solid, and one atomic layer of the earlier film can react in each cycle, or in the whole of a reactant's run by itself. Many windows rest on that depth. Si or B that nothing takes up stays adsorbed, so its dose limits itself by assumption. Bare foreign adatoms that are under 1e-20 a site name no solid, unless the face also holds islands of them, or bare carbon chains. A gas whose solids weren't calculated is assumed to have another halide's vapour pressure: RhCl3 takes RhI3's. In rev-vdW-DF2 at 300 °C, 37 pairs of one metal's like chlorides, bromides and iodides, of which at least one was under 100 Pa, differed by a mean 0.8 powers of ten (6% of the free energy of vaporisation), and Mo's and Rh's fluorides by up to 4.", "crowding": "A fragment's binding weakens as in DFT's layers of it, or of one with the same two or more atoms other than H, and steeply beyond the densest, which a small cell can make too sharp for a large ligand. Any other, and NH3, is raised by the layer's spreading pressure times its van der Waals footprint, and if it's volatile by at most its binding. Any attraction in DFT's layers is left out, unless single atoms gather into islands. A gas with a calculated vapour pressure counts as volatile above 1e-4 Pa, a sharp switch that can itself start or stop the growth. Only this cycle's own layers lend their curves, so another cycle on this face may crowd the same fragment differently. A molecule that may lie on top of the layer takes almost no room, so one that evaporates slowly can pile up past a layer. A metal complex's saddle is raised as its reactants are, and any other by the mean of its two sides. There are no hydrogen bonds between unlike species, so NH3 and H2O are hindered too much. In 5678 of our rev-vdW-DF2 calculations of a fragment or a saddle in a layer of another, made after this rule was chosen, the mean rise was 0.52 eV, and 0.80 eV by this rule, whose mean error was 0.50 eV (77% of the rises' mean size). 40% of those layers were of O, CO, Cl or F, and 75% on pure metals. A full layer can jam, since a step's products need their whole size in it, which can give a false lack of growth. Growth can be very sensitive to those sizes: making one residue 7% smaller cut one cycle's a hundredfold, and giving fragments that differ only in H their own sizes, in place of one, moved some onsets by over 200 K, in several functionals alike. The model also assumes that H crowds only H, that bare metal atoms crowd only each other, that a co-reactant's own O, N, halogen, Si, B, Al or Zn species crowd only each other (but for O beside a halide or oxide precursor), and that all the rest crowd each other. In DFT's layers those groups do crowd each other. The assumption stands in for a real layer's defects and for reactions on top of it, so the groups' amounts can add up to more than a real face holds. One further run has a single group. Where a layer was calculated in two cells, and its lone fragment binds more strongly in the wider one than in the narrower, that gain is left out, as is any smaller repulsion."}, "checks_against_measurements": ["This model missed our pass mark against published processes (70% of each outcome right, and temperatures within 50 K, better than guessing their median and 75% in order). So did an earlier version, whose cases guided its changes. It ran at its own doses, on flat faces, and is fitted to no case, but wasn't built blind to any. Growth counted, self-limited or not, at any temperature that the paper tried, unless one foreign solid stayed favoured. The figures are rev-vdW-DF2's. Its new cases are too few for a pass. Of 6 processes that grew the metal, it grew it in 3, but all of those are just old cases with one more dose. In 6 that grew an oxide or a nitride, it grew no metal, but nothing else either. For 7 precursors, its temperatures of decomposition were a mean 219 K from the published ones (42% of the absolute temperature; +162 K with its sign), or 120 K (23%; +40 K) if their carbon can become graphite, against 85 K for guessing their median. Many of the published ones are only upper bounds, and one is disputed. On the old cases, which are no test of the changes, it grew the metal in 19 of the 24 that did (RPBE in 4, and rev-vdW-DF2 in 2 if every adsorbate crowds every other), and wrongly in 3 of the 11 that didn't. It was off by 78 K (16%; +58 K) in 18 lowest reported temperatures of growth, against 47 K for guessing, and by 267 K (50%; +255 K) in 8 of decomposition, or 126 K (24%; +37 K) with graphite, against 86 K. Temperatures outside 50 to 650 °C count as those ends, and without graphite 9 of the 15 precursors didn't decompose below 650 °C. Most of the processes that grew the metal burn the ligands of Ru, Rh or Ir, and none confirms the model's growth from a chloride, or of a silicide or an aluminide.", "Against the tabulated enthalpies of 26 whole reactions of 12 precursors (halides, carbonyls and RuO₄), for each molecule of precursor, the mean absolute error was 1.57 eV (47% of the mean size) in rev-vdW-DF2, 1.59 (47%) in r²SCAN+rVV10, 1.94 (57%) in optB88-vdW and 1.76 (52%) in RPBE. Every one was too far uphill in every method, so the methods' spread doesn't show this error. VASP repeated three of them in all but RPBE, and was a further 0.05 to 0.36 eV uphill (2% to 13% of the error). In rev-vdW-DF2, 93 differences between them of over 0.3 eV (5.1 on average) were 15% off, and 95% had the right sign. So rev-vdW-DF2 missed our pass mark (0.5 eV and 15%). For 3 that burn two precursors' ligands, the mean absolute error was 5.53 eV (8.9% of the mean size) in rev-vdW-DF2, 4.46 (7.1%) in r²SCAN+rVV10, 5.67 (9.1%) in optB88-vdW and 4.88 (7.8%) in RPBE. So rev-vdW-DF2 missed our pass mark (the same).", "Against 15 barriers of small molecules on Ru, Rh, Ir and NiAl, derived from measurements (three are those of functionals that match molecular beams, one of them RPBE), the mean absolute error was 0.41 eV (46% of the mean size) in rev-vdW-DF2, 0.50 (55%) in r²SCAN+rVV10, 0.35 (39%) in optB88-vdW and 0.16 (18%) in RPBE. On average rev-vdW-DF2 put the 7 from the gas 0.56 eV (77%) too low, the 5 splittings on the surface 0.29 eV (31%) too low and the 3 recombinations 0.28 eV (22%) too high. In rev-vdW-DF2, 29 differences between them of over 0.2 eV (0.87 on average) were 58% off, and 86% had the right sign. So rev-vdW-DF2 missed our pass mark (0.2 eV and 25%, with differences under 50% off and 85% right in sign). RPBE met it. Trends between faces are barely tested. No measured case had a halogen, a precursor or a large ligand, or was on Mo or a silicide.", "Against 9 binding energies of H, O and small molecules on Ru, Rh and Ir, derived from measurements, the mean absolute error was 0.33 eV (29% of the mean size) in rev-vdW-DF2, 0.49 (43%) in r²SCAN+rVV10, 0.33 (29%) in optB88-vdW and 0.29 (25%) in RPBE. In rev-vdW-DF2, all of them were too strong. RPBE's error is mostly that of NH₃ and two alkanes, which it binds too weakly or not at all. In rev-vdW-DF2, 7 differences between them of over 0.2 eV (0.61 on average) were 25% off, and 100% had the right sign. So rev-vdW-DF2 missed our pass mark (0.2 eV and 25%, with differences under 50% off and 85% right in sign). Trends between faces are barely tested. No measured case had a halogen, a precursor or a large ligand, or was on Mo or a compound."], "this_network": {"fragments": 77, "steps": {"with a saddle": 105, "with no saddle on their lowest proposed path": 7, "with an estimated top": 5, "dropped, since a fragment of theirs falls apart by itself": 1, "left out for want of a value": 1}, "layers": 17, "left_out": ["Rh(CH2CHCH2)* + H* → Rh* + CH3CHCH2*"]}, "how_steps_are_given": "Each functional's list is the reaction energy and the barrier (electronic, in eV), and log10 of the rate constant per second at 200, 300 and 400 °C. All are for the bare face, and count from reactants that lie apart, so crowding changes them. A rate is the constant times each reactant's coverage, and a landing's is for one site at its dose's pressure. The bonds and the prefactor are rev-vdW-DF2's, and the prefactor goes with the electronic barrier at 300 °C. The lists of fastest steps rank only scissions, chosen transfers and desorption, and not additions or most other reverse steps, which may be faster.", "cycle": {"simulation": "rev-vdW-DF2's at 250 °C", "outcome": "self-limited growth, off the film's composition", "its last cycle's balance for each Rh atom, to two figures, without traces but with side reactions, which an endless supply of gas can make huge": "Rh(CH2CHCH2)(CO)2(g) + 0.24 SiHCl3(g) + 0.67 H2(g) → 0.24 Rh2Si(s) + 0.52 Rh(s) + 0.92 CH3CHCH2(g) + 0.068 CH2CCH2(g) + 2 CO(g) + 0.72 HCl(g)", "route": "One closed route along that cycle's net flows, for one unit of Rh. Others run beside it, so its net reaction needn't be the balance. On balance this route takes up no SiHCl3.", "net": {"reaction": "Rh(CH2CHCH2)(CO)2(g) + 1/2 H2(g) → Rh(s) + CH3CHCH2(g) + 2 CO(g)", "electronic energy, and free energy at 200, 300 and 400 °C with each gas at 1 bar, in eV": {"rev-vdW-DF2": [0.66, -0.41, -0.63, -0.84], "r²SCAN+rVV10": [0.69, -0.37, -0.59, -0.81], "optB88-vdW": [0.62, -0.44, -0.66, -0.88], "RPBE": [0.76, -0.31, -0.53, -0.74]}, "agreement": "The functionals agree on the sign at 300 °C, where they differ by up to 0.13 eV, or 22% of its mean size.", "by_other_methods": {"about": "Enthalpy at 298 K, partly from measurement. The gases and the solid's free atoms are in each method, in Gaussians, with rev-vdW-DF2's vibrations. The atoms condense by their elements' measured enthalpies of sublimation (CRC Handbook, 2000), and a compound forms from its elements in rev-vdW-DF2. It has no spin–orbit coupling, whose lowering of a heavy atom would put deposition further downhill. No rate or simulation uses it. Against the tabulated enthalpies of 12 reductions of gaseous halides and oxides by H₂, the mean absolute error was 0.46 eV (20% of the mean size) in ωB97M-V, 0.55 (23%) in ωB97M(2) and 0.35 (15%) in CCSD(T). So ωB97M-V missed our pass mark (0.5 eV and 15%). On the 26 reactions by which the slabs' methods were checked, the mean absolute error was 0.72 eV (21% of the mean size) in ωB97M-V, 0.85 (25%) in ωB97M(2) and 0.32 (9.4%) in CCSD(T). On the 3 that burn ligands, the mean absolute error was 1.68 eV (2.7% of the mean size) in ωB97M-V, 1.68 (2.7%) in ωB97M(2) and 0.32 (2.1%) in CCSD(T) (on the 1 that gave a value). No scored case had Rh or Ir.", "enthalpy_at_25_°C_eV": {"CCSD(T)": -0.06, "ωB97M-V": -0.48, "ωB97M(2)": 0.17}}}, "doses": [{"dose": "Rh(CH2CHCH2)(CO)2", "sum": "Rh(CH2CHCH2)(CO)2(g) → Rh(s) + 1/2 CH3CHCH2(g) + 1/2 CH2CHCH* + 2 CO(g)", "steps": [{"step": "Rh(CH2CHCH2)(CO)2(g) → Rh(CH2CHCH2)(CO)2*", "rev-vdW-DF2": [-2.82, 0.0, 3.8, 3.7, 3.7], "r²SCAN+rVV10": [-3.15, 0.0, 3.8, 3.7, 3.7], "optB88-vdW": [-2.73, 0.0, 3.8, 3.7, 3.7], "RPBE": [-1.04, 0.0, 3.8, 3.7, 3.7]}, {"step": "Rh(CH2CHCH2)(CO)2* → Rh(CH2CHCH2)(CO)* + CO*", "rev-vdW-DF2": [-0.21, 0.5, 8.4, 9.3, 10.0], "r²SCAN+rVV10": [-0.16, 0.57, 7.6, 8.6, 9.4], "optB88-vdW": [-0.3, 0.42, 9.2, 10.0, 10.5], "RPBE": [-0.4, 0.41, 9.4, 10.1, 10.6], "bonds_at_the_saddle": "Rh–C 4.05 Å", "log10_prefactor": 13.7}, {"step": "Rh(CH2CHCH2)(CO)* → Rh(CO)* + CH2CHCH2*", "note": "Its top isn't a converged saddle, but is held where a learned potential's was.", "rev-vdW-DF2": [0.32, 0.48, 7.6, 8.5, 9.2], "r²SCAN+rVV10": [0.36, 0.55, 6.9, 7.9, 8.7], "optB88-vdW": [0.31, 0.44, 8.0, 8.9, 9.5], "RPBE": [0.2, 0.36, 8.9, 9.6, 10.1], "log10_prefactor": 12.8}, {"step": "CH2CHCH2* → CH2CHCH* + H*", "times": "1/2", "rev-vdW-DF2": [0.12, 0.94, 3.6, 5.2, 6.3], "r²SCAN+rVV10": [0.05, 0.99, 3.1, 4.8, 5.9], "optB88-vdW": [0.11, 0.97, 3.4, 5.0, 6.2], "RPBE": [0.23, 0.99, 3.2, 4.8, 6.0], "bonds_at_the_saddle": "C–H 1.19 Å", "log10_prefactor": 13.5}, {"step": "CH2CHCH2* + H* → CH3CHCH2*", "times": "1/2", "rev-vdW-DF2": [0.0, 0.62, 7.1, 8.2, 9.0], "r²SCAN+rVV10": [0.06, 0.7, 6.3, 7.5, 8.3], "optB88-vdW": [-0.02, 0.68, 6.5, 7.7, 8.5], "RPBE": [-0.05, 0.69, 6.3, 7.6, 8.4], "bonds_at_the_saddle": "C–H 1.47 Å", "log10_prefactor": 13.6}, {"step": "CH3CHCH2* → CH3CHCH2(g)", "times": "1/2", "rev-vdW-DF2": [0.96, 0.96, 8.3, 9.9, 11.1], "r²SCAN+rVV10": [1.1, 1.1, 6.8, 8.7, 10.0], "optB88-vdW": [1.02, 1.02, 7.6, 9.4, 10.6], "RPBE": [0.26, 0.26, 13.0, 13.1, 13.1], "log10_prefactor": 18.4}, {"step": "Rh(CO)* → Rh* + CO*", "rev-vdW-DF2": [0.85, 1.24, -0.5, 1.8, 3.4], "r²SCAN+rVV10": [0.98, 1.32, -1.3, 1.1, 2.9], "optB88-vdW": [0.84, 1.16, 0.4, 2.5, 4.0], "RPBE": [0.93, 1.08, 1.3, 3.3, 4.7], "bonds_at_the_saddle": "Rh–C 2.69 Å", "log10_prefactor": 12.7}, {"step": "CO* → CO(g)", "times": "2", "rev-vdW-DF2": [1.28, 1.28, 3.1, 5.3, 6.8], "r²SCAN+rVV10": [1.32, 1.32, 2.7, 5.0, 6.5], "optB88-vdW": [1.23, 1.23, 3.6, 5.7, 7.2], "RPBE": [0.81, 0.81, 8.1, 9.4, 10.4], "log10_prefactor": 16.6}, {"step": "Rh* → Rh(s)", "reaction_energy_eV": {"rev-vdW-DF2": -0.7, "r²SCAN+rVV10": -0.77, "optB88-vdW": -0.65, "RPBE": -0.54}}]}, {"dose": "H2", "sum": "1/2 CH2CHCH* + 1/2 H2(g) → 1/2 CH3CHCH2(g)", "steps": [{"step": "H2(g) → H2*", "times": "1/2", "rev-vdW-DF2": [-0.05, 0.0, 5.8, 5.7, 5.7], "r²SCAN+rVV10": [-0.05, 0.0, 5.8, 5.7, 5.7], "optB88-vdW": [-0.07, 0.0, 5.8, 5.7, 5.7], "RPBE": [0.01, 0.01, 5.8, 5.7, 5.7]}, {"step": "H2* → 2 H*", "times": "1/2", "note": "Its top is the highest of several saddles.", "rev-vdW-DF2": [-0.52, 0.21, 8.6, 8.8, 9.0], "r²SCAN+rVV10": [-0.69, 0.15, 9.3, 9.4, 9.5], "optB88-vdW": [-0.55, 0.32, 7.4, 7.8, 8.1], "RPBE": [-0.46, 0.39, 6.7, 7.3, 7.7], "bonds_at_the_saddle": "H–H 1.30 Å", "log10_prefactor": 10.7}, {"step": "CH2CHCH* + H* → CH2CHCH2*", "times": "1/2", "rev-vdW-DF2": [-0.12, 0.82, 4.5, 6.1, 7.2], "r²SCAN+rVV10": [-0.05, 0.95, 3.2, 5.0, 6.2], "optB88-vdW": [-0.11, 0.85, 4.2, 5.8, 6.9], "RPBE": [-0.23, 0.75, 5.3, 6.7, 7.7], "bonds_at_the_saddle": "C–H 1.19 Å", "log10_prefactor": 13.3}, {"step": "CH2CHCH2* + H* → CH3CHCH2*", "times": "1/2", "values": "as above"}, {"step": "CH3CHCH2* → CH3CHCH2(g)", "times": "1/2", "values": "as above"}]}]}, "competing_reactions": {"fastest_steps_of_each_reactant_and_ligand": {"Rh(CH2CHCH2)(CO)2*": [{"step": "Rh(CH2CHCH2)(CO)2* → Rh(CO)2* + CH2CHCH2*", "rev-vdW-DF2": [-0.45, 0.15, 12.2, 12.5, 12.7], "r²SCAN+rVV10": [-0.45, 0.16, 12.0, 12.3, 12.5], "optB88-vdW": [-0.54, 0.06, 13.0, 13.1, 13.1], "RPBE": [-0.83, 0.0, 13.0, 13.1, 13.1], "bonds_at_the_saddle": "Rh–C 2.67 Å", "log10_prefactor": 13.7}, {"step": "Rh(CH2CHCH2)(CO)2* + H* → Rh(CO)2* + CH3CHCH2*", "note": "Its top isn't a converged saddle, but is held where a learned potential's was.", "rev-vdW-DF2": [-0.45, 9.5, 10.2, 10.7], "r²SCAN+rVV10": [-0.39, 0.45, 8.7, 9.5, 10.1], "optB88-vdW": [-0.56, 0.32, 10.1, 10.7, 11.1], "RPBE": [-0.88, 0.28, 10.6, 11.1, 11.4], "log10_prefactor": 13.5}, {"step": "Rh(CH2CHCH2)(CO)2* → Rh(CH2CHCH2)(CO)* + CO*", "values": "as above"}, {"step": "Rh(CH2CHCH2)(CO)2* → Rh(CH2CHCH2)(CO)2(g)", "rev-vdW-DF2": [2.82, 2.82, -9.8, -4.8, -1.2], "r²SCAN+rVV10": [3.15, 3.15, -13.4, -7.7, -3.7], "optB88-vdW": [2.73, 2.73, -8.9, -4.0, -0.5], "RPBE": [1.04, 1.04, 9.2, 10.9, 12.2], "log10_prefactor": 20.1}], "SiHCl3*": [{"step": "SiHCl3* → SiHCl3(g)", "rev-vdW-DF2": [0.49, 0.49, 11.1, 11.9, 12.4], "r²SCAN+rVV10": [0.55, 0.55, 10.5, 11.4, 11.9], "optB88-vdW": [0.58, 0.58, 10.2, 11.1, 11.7], "RPBE": [-0.23, 0.0, 13.0, 13.1, 13.1], "log10_prefactor": 16.2}, {"step": "SiHCl3* → SiCl3* + H*", "rev-vdW-DF2": [-0.98, 0.04, 11.8, 11.8, 11.9], "r²SCAN+rVV10": [-1.07, 0.04, 11.7, 11.8, 11.8], "optB88-vdW": [-0.94, 0.08, 11.4, 11.5, 11.6], "RPBE": [-0.59, 0.14, 10.7, 10.9, 11.1], "bonds_at_the_saddle": "Si–H 1.56 Å", "log10_prefactor": 12.2}, {"step": "SiHCl3* → SiHCl2* + Cl*", "note": "Its top isn't a converged saddle, but is held where a learned potential's was.", "rev-vdW-DF2": [-1.49, 0.16, 10.7, 11.0, 11.2], "r²SCAN+rVV10": [-1.59, 0.19, 10.4, 10.7, 10.9], "optB88-vdW": [0.19, 10.4, 10.7, 10.9], "RPBE": [-1.2, 0.28, 9.4, 9.9, 10.3], "log10_prefactor": 12.3}], "H2*": [{"step": "H2* → H2(g)", "rev-vdW-DF2": [0.05, 0.05, 11.7, 11.7, 11.6], "r²SCAN+rVV10": [0.05, 0.05, 11.7, 11.7, 11.6], "optB88-vdW": [0.07, 0.07, 11.6, 11.5, 11.5], "RPBE": [-0.01, 0.0, 12.4, 12.3, 12.1], "log10_prefactor": 12.2}, {"step": "H2* → 2 H*", "values": "as above"}], "CH2CHCH2*": [{"step": "CH2CHCH2* → CH2CHCH* + H*", "values": "as above"}, {"step": "CH2CHCH2* → CH2CCH2* + H*", "rev-vdW-DF2": [0.42, 1.26, 1.0, 3.0, 4.5], "r²SCAN+rVV10": [1.33, 0.2, 2.4, 3.9], "optB88-vdW": [0.43, 1.4, -0.5, 1.7, 3.4], "RPBE": [0.63, 1.48, -1.3, 1.1, 2.8], "bonds_at_the_saddle": "C–H 1.72 Å", "log10_prefactor": 14.1}], "CO*": [{"step": "CO* → CO(g)", "values": "as above"}, {"step": "CO* → C* + O*", "rev-vdW-DF2": [1.58, 2.48, -13.8, -9.2, -6.0], "r²SCAN+rVV10": [1.52, 2.57, -14.7, -10.0, -6.7], "optB88-vdW": [1.5, 2.41, -13.0, -8.6, -5.5], "RPBE": [1.65, 2.48, -13.8, -9.2, -6.0], "bonds_at_the_saddle": "C–O 2.26 Å", "log10_prefactor": 12.6}]}, "the_precursor_alone": {"about": "One dose and purge of the precursor on the clean face at 400 °C, in rev-vdW-DF2's simulation.", "gases_given_off_less_taken_up_per_nm2": {"CO(g)": 83, "Rh(CH2CHCH2)(CO)2(g)": -42, "CH3CHCH2(g)": 23, "CH2CCH2(g)": 14, "C2H2(g)": 6.9, "H2(g)": 0.53, "C2H4(g)": 0.073}, "left_on_each_nm2": {"C2*": 0.12, "Rh*": 0.094}, "one_of_its_routes": "Rh(CH2CHCH2)(CO)2(g) → Rh(s) + 1/2 CH3CHCH2(g) + 1/2 CH2CCH2(g) + 2 CO(g)", "steps": [{"step": "Rh(CH2CHCH2)(CO)2(g) → Rh(CH2CHCH2)(CO)2*", "values": "as above"}, {"step": "Rh(CH2CHCH2)(CO)2* → Rh(CH2CHCH2)(CO)* + CO*", "values": "as above"}, {"step": "Rh(CH2CHCH2)(CO)* → Rh(CH2CHCH2)* + CO*", "note": "Its top isn't a converged saddle, but is held where a learned potential's was.", "rev-vdW-DF2": [0.4, -2.2, 0.3, 2.1], "r²SCAN+rVV10": [0.49, 1.59, -4.5, -1.5, 0.5], "optB88-vdW": [0.44, -2.1, 0.4, 2.1], "RPBE": [0.36, 1.43, -2.8, -0.2, 1.6], "log10_prefactor": 12.4}, {"step": "Rh(CH2CHCH2)* → Rh* + CH2CHCH2*", "note": "Its lowest proposed path had no saddle. Any further barrier is the height of a pose on that path over the lowest one.", "rev-vdW-DF2": [0.77, 1.04, 1.8, 3.8, 5.1], "r²SCAN+rVV10": [0.86, 1.14, 0.7, 2.9, 4.4], "optB88-vdW": [0.7, 0.99, 2.4, 4.2, 5.5], "RPBE": [0.77, 1.18, 0.3, 2.5, 4.1], "log10_prefactor": 12.9}, {"step": "CH2CHCH2* → CH2CCH2* + H*", "times": "1/2", "values": "as above"}, {"step": "CH2CHCH2* + H* → CH3CHCH2*", "times": "1/2", "values": "as above"}, {"step": "CH3CHCH2* → CH3CHCH2(g)", "times": "1/2", "values": "as above"}, {"step": "CH2CCH2* → CH2CCH2(g)", "times": "1/2", "rev-vdW-DF2": [1.84, 1.84, -0.6, 2.6, 4.9], "r²SCAN+rVV10": [2.06, 2.06, -3.0, 0.7, 3.2], "optB88-vdW": [1.79, 1.79, -0.1, 3.1, 5.3], "RPBE": [0.94, 0.94, 9.0, 10.6, 11.7], "log10_prefactor": 18.8}, {"step": "CO* → CO(g)", "times": "2", "values": "as above"}, {"step": "Rh* → Rh(s)", "values": "as above"}]}, "by_thermodynamics": {"about": "Each reactant's most favourable overall reaction by itself or with the film, whatever its rate, among the calculated solids and this network's gases, by rev-vdW-DF2's free energy at 300 °C.", "Rh(CH2CHCH2)(CO)2": {"reaction": "4 RhSi(s) + Rh(CH2CHCH2)(CO)2(g) → Rh5Si3(s) + SiO2(s) + 15/4 C(s) + 5/4 CH4(g)", "electronic energy, and free energy at 200, 300 and 400 °C with each gas at 1 bar, in eV": {"rev-vdW-DF2": [-7.3, -6.84, -6.76, -6.67], "r²SCAN+rVV10": [-7.89, -7.44, -7.36, -7.26], "optB88-vdW": [-7.48, -7.03, -6.95, -6.85], "RPBE": [-5.54, -5.08, -5.0, -4.91]}, "agreement": "The functionals agree on the sign at 300 °C, where they differ by up to 2.36 eV, or 36% of its mean size."}, "SiHCl3": {"reaction": "3/4 RhSi(s) + SiHCl3(g) → 1/4 Rh3Si4(s) + 3/4 SiCl4(g) + 1/2 H2(g)", "electronic energy, and free energy at 200, 300 and 400 °C with each gas at 1 bar, in eV": {"rev-vdW-DF2": [-0.01, -0.08, -0.09, -0.1], "r²SCAN+rVV10": [-0.02, -0.09, -0.1, -0.11], "optB88-vdW": [0.02, -0.05, -0.06, -0.07], "RPBE": [0.06, -0.01, -0.02, -0.03]}, "agreement": "The functionals agree on the sign at 300 °C, where they differ by up to 0.08 eV."}, "H2": "none"}, "decomposition_in_the_gas": {"method": "Single points in Gaussian bases in our DFT code, on PBE0-D3(BJ) structures, for the single steps that a search with the learned potential OrbMol-v2 found likeliest. Saddles have transition-state theory's rates, and bonds that break without one a ceiling, from rejoining at every collision. The rates are for 10 Pa of the vapour in 100 Pa of N2, and are forward ones alone, so less is lost where the products rejoin. Surfaces, chains and routes of several steps aren't counted, and can be far faster. Against 5 measured rates of silanes' and aluminium alkyls' eliminations at high pressure, the rates were off by a mean factor of 18.1 in ωB97M-V, 19.8 in PBE0-D3(BJ) and 86.0 in r²SCAN-D4. As free-energy barriers, in ωB97M-V, 8 differences between them of over 0.2 eV (0.68 on average) were 29% off, and 100% had the right sign. So ωB97M-V missed our pass mark (tenfold, with differences under 50% off and 85% right in sign). No transition metal's rate was checked, nor the slowing at low pressure. These rates aren't in the simulation.", "Rh(CH2CHCH2)(CO)2": {"fastest_at_400_°C": "Rh(CH2CHCH2)(CO)2 → Rh(CH2CHCH2)(CO) + CO", "log10 of a ceiling on the calculated channels' forward rate per second at 200, 300 and 400 °C": {"ωB97M-V": [-1.3, 1.8, 3.7], "PBE0-D3(BJ)": [-3.8, 0.0, 2.5], "r²SCAN-D4": [-5.3, -1.3, 1.5], "ωB97M(2)": [-3.3, 0.4, 2.8], "CCSD(T)": [-2.2, 1.2, 3.3]}}, "SiHCl3": {"fastest_at_400_°C": "SiHCl3 → SiCl2 + HCl", "log10 of the calculated channels' forward rate per second at 200, 300 and 400 °C": {"ωB97M-V": [-18.0, -12.5, -8.6], "PBE0-D3(BJ)": [-16.2, -11.0, -7.4], "r²SCAN-D4": [-15.6, -10.5, -7.0], "ωB97M(2)": [-18.8, -13.1, -9.2], "CCSD(T)": [-18.4, -12.8, -8.9]}}, "H2": {"fastest_at_400_°C": "H2 → 2 H", "log10 of a ceiling on the calculated channels' forward rate per second at 200, 300 and 400 °C": {"ωB97M-V": [-39.8, -31.6, -25.8], "PBE0-D3(BJ)": [-38.0, -30.1, -24.5], "r²SCAN-D4": [-39.4, -31.3, -25.6], "ωB97M(2)": [-39.8, -31.6, -25.8], "CCSD(T)": [-40.2, -31.9, -26.1]}}}}, "simulated_growth": {"about": "Simulated every 25 °C. Growth is the metal's atoms a nm² in the last cycle, and counts from 0.15. It's unlimited, as in chemical vapour deposition, if it's over 30 or if a dose of the precursor by itself still deposits over a quarter as much after 200 to 1,900 s of it, on the shared steps, which lack any traps or routes that this cycle's add. That deposit may then still be changing, by tenfold or more. What one reactant deposits otherwise is named at about that share, and etching is a net loss of the metal. Such rates assume an endless supply of gas. Self-limited growth needn't be saturated, since the cycle may clear the residues that stop a reactant by itself. A window is where growth is self-limited, the metal's share of the deposit is within 9 at.% of the film's, the precursor doesn't go on depositing with its residues, and no foreign solid is named. One is named only if it's favoured at the end of every dose (in unlimited growth, of the precursor's), among the elements and the incomplete set of compounds, nearly all binary, that were calculated. The face also has to hold over one atom a nm² of each of its foreign elements, even if only in whole ligands, so a solid may be favoured within a window too. Of several, the one that gains most for each of its atoms is named, though another may be more stable. Where the cycles swing, and no solid passes that test in all of them, one that passes it in over half of them is named. All four functionals put every checked deposition from a halide, a carbonyl or RuO4 too far uphill, by about half of its enthalpy's mean size, so a lack of growth, or etching, may be false even where they agree.", "doubt": "Any metal from the precursor by itself grows at this compound face's rates, though it would soon cover the face, so such growth may be false. The precursor's carbon has no sink in the model's main runs, so any that stays shuts the face, and limits the growth by assumption. A lack of deposition by the precursor alone, or a window's upper end, is therefore no sign that it's stable. In the other limit, if its carbon can also become graphite with no barrier, which may be too easy, the precursor alone first goes on depositing at 300 °C in rev-vdW-DF2. Only bare C atoms and chains become graphite, so any other fragments can jam the face, and delay that by over 100 K.", "rev-vdW-DF2": {"outcomes": {"50 to 150 °C": "no growth of RhSi", "175 to 325 °C": "self-limited growth, off the film's composition", "350 to 650 °C": "unlimited growth, off the film's composition, with solid C favoured"}, "°C": [100, 150, 200, 250, 300, 350, 400], "Rh in a cycle": [0, 0.12, 2.7, 4.0, 8.8, 14, 42], "Si in a cycle": [0, 0.12, 0.3, 0.95, 2.9, 3.0], "Rh from the precursor alone, with no sink for its carbon": [0, 0.0074, 0.025, 0.013, 0.43, 14, 41], "Rh from the precursor alone, if its residues can form solids, and its carbon graphite, with no barrier": [0, 0.0074, 0.025, 0.013, 0.47, 14, 45], "C left in broken ligands by its first dose": [3.2, 7.8, 9.2, 0.93, 0.27], "at_150_°C_where_the_cycles_give_no_growth": {"left_on_each_nm2": {"Cl*": 5.1, "Rh(CO)2*": 3.3, "Rh(CO)*": 0.34}, "most_limiting_step": "Rh(CO)* → Rh* + CO*, in the dose and purge of H2. Its barrier on the bare face is 1.24 eV. Made ten times faster both ways, it raises the growth a few cycles later from 0.12 to 0.48, the most of 12 tried that pile up no residue. Over the last 20 of 200 more cycles the mean growth is 0.48 with that haste, and 0.12 without. It makes a bare adatom, which real growth may not need."}}, "r²SCAN+rVV10": {"outcomes": {"50 to 150 °C": "no growth of RhSi", "175 °C": "no growth of RhSi, with solid SiO2 favoured", "200 to 350 °C": "self-limited growth, off the film's composition", "375 to 650 °C": "unlimited growth, off the film's composition, with solid C favoured"}, "°C": [100, 150, 200, 250, 300, 350, 400], "Rh in a cycle": [0, 0.017, 0.73, 3.1, 4.0, 5.9, 13], "Si in a cycle": [0, 0.017, 0.28, 0.6, 1.4, 2.3, 2.9], "Rh from the precursor alone, with no sink for its carbon": [0, 0, 0, 0.027, 0.04, 0.91, 12], "Rh from the precursor alone, if its residues can form solids, and its carbon graphite, with no barrier": [0, 0, 0, 0.027, 0.043, 1.0, 14], "where_the_layer_swings_from_cycle_to_cycle_so_that_the_last_ones'_mean_is_given": "150 °C", "C left in broken ligands by its first dose": [1.8, 2.2, 5.3, 5.2, 1.8], "at_175_°C_where_the_cycles_give_no_growth": {"left_on_each_nm2": {"Cl*": 5.1, "Rh(CO)2*": 3.5, "Rh(CO)*": 0.21}, "most_limiting_step": "Rh(CO)* → Rh* + CO*, in the dose and purge of H2. Its barrier on the bare face is 1.32 eV. Made ten times faster both ways, it raises the growth a few cycles later from 0.074 to 0.27, the most of 16 tried that pile up no residue. Over the last 20 of 200 more cycles the mean growth is 0.27 with that haste, and 0.074 without. It makes a bare adatom, which real growth may not need."}}, "optB88-vdW": {"outcomes": {"50 to 125 °C": "no growth of RhSi", "150 °C": "self-limited growth, off the film's composition", "175 °C": "self-limited growth, off the film's composition, with solid C favoured", "200 to 350 °C": "self-limited growth, off the film's composition", "375 to 650 °C": "unlimited growth, off the film's composition, with solid C favoured"}, "°C": [100, 150, 200, 250, 300, 350, 400], "Rh in a cycle": [0.012, 0.93, 2.9, 4.1, 9.7, 11, 16], "Si in a cycle": [0, 0.037, 0.12, 0.3, 0.93, 1.9, 2.4], "Rh from the precursor alone, with no sink for its carbon": [0, 0, 0.019, 0, 0.06, 1.6, 16], "Rh from the precursor alone, if its residues can form solids, and its carbon graphite, with no barrier": [0, 0, 0.019, 0, 0.064, 17], "C left in broken ligands by its first dose": [2.7, 0.44, 4.2, 8.4, 15, 15, 0.033], "at_125_°C_where_the_cycles_give_no_growth": {"left_on_each_nm2": {"Cl*": 5.1, "Rh(CO)2*": 3.5}, "most_limiting_step": "Rh(CO)* → Rh* + CO*, in the dose and purge of H2. Its barrier on the bare face is 1.16 eV. Made ten times faster both ways, it raises the growth a few cycles later from 0.075 to 0.27, the most of 15 tried that pile up no residue. Over the last 20 of 200 more cycles the mean growth is 0.27 with that haste, and 0.075 without. It makes a bare adatom, which real growth may not need."}}, "RPBE": {"outcomes": {"50 to 125 °C": "no growth of RhSi", "150 to 225 °C": "self-limited growth, off the film's composition", "250 to 600 °C": "unlimited growth, off the film's composition, with solid C favoured", "625 to 650 °C": "unlimited growth, off the film's composition"}, "°C": [100, 150, 200, 250, 300, 350, 400], "Rh in a cycle": [0.027, 0.75, 3.6, 4.7, 8.2, 43, 310], "Si in a cycle": [0, 0, 0, 0.016, 0.094, 0.34, 0.78], "Rh from the precursor alone, with no sink for its carbon": [0, 0.022, 0.0064, 1.2, 7.5, 43, 310], "Rh from the precursor alone, if its residues can form solids, and its carbon graphite, with no barrier": [0, 0.022, 0.0064, 1.2, 7.5, 43, 310], "earlier_cycles_that_did_grow_where_the_last_doesn't,_if_ten_or_more": {"100 °C": 23}, "C left in broken ligands by its first dose": [0.072, 0.21, 4.8, 11, 1.5, 0.011, 0], "at_125_°C_where_the_cycles_give_no_growth": {"left_on_each_nm2": {"Rh(CH2CHCH2)*": 3.8, "Cl*": 1.5, "Rh*": 0.066}, "most_limiting_step": "CH2CHCH2* + H* → CH3CHCH2*, in the dose and purge of H2. Its barrier on the bare face is 0.69 eV. Made ten times faster both ways, it raises the growth a few cycles later from 0.12 to 0.31, the most of 7 tried that pile up no residue. Over the last 20 of 200 more cycles the mean growth is 0.31 with that haste, and 0.12 without."}}, "rev-vdW-DF2, if every adsorbate crowds every other": {"50 to 125 °C": "no growth of RhSi", "150 to 325 °C": "self-limited growth, off the film's composition", "350 to 650 °C": "unlimited growth, off the film's composition, with solid C favoured"}, "rev-vdW-DF2, if a metal atom can join or leave the film with one halogen, as at a kink": {"50 to 150 °C": "no growth of RhSi", "175 to 325 °C": "self-limited growth, off the film's composition", "350 to 650 °C": "unlimited growth, off the film's composition, with solid C favoured"}}, "one_simulated_cycle": {"about": "Cycle 54 of rev-vdW-DF2's simulation at 250 °C, on each nm². Only the largest amounts are given.", "doses": [{"dose": "Rh(CH2CHCH2)(CO)2", "gases_given_off_less_taken_up": {"CO(g)": 8.0, "Rh(CH2CHCH2)(CO)2(g)": -4.0, "CH3CHCH2(g)": 1.7, "H2(g)": 0.29, "CH2CCH2(g)": 0.11}, "left_after_its_purge": {"Cl*": 3.7, "CH2CHCH*": 2.1}, "change_in_solids": {"Rh(s)": 4.0}}, {"dose": "SiHCl3", "gases_given_off_less_taken_up": {"SiHCl3(g)": -0.96, "CH3CHCH2(g)": 0.26, "H2(g)": 0.19, "CH2CCH2(g)": 0.16, "HCl(g)": 0.1}, "left_after_its_purge": {"Cl*": 6.5, "CH2CHCH*": 1.7}, "change_in_solids": {"Rh(s)": -1.9, "Rh2Si(s)": 0.86, "Rh5Si3(s)": 0.031}}, {"dose": "H2", "gases_given_off_less_taken_up": {"H2(g)": -3.1, "HCl(g)": 2.8, "CH3CHCH2(g)": 1.7, "C2H4(g)": 0.04}, "left_after_its_purge": {"Cl*": 3.7}, "change_in_solids": {"Rh2Si(s)": 0.089, "Rh5Si3(s)": -0.029, "Rh(s)": -0.029}}]}, "simulated_window_up_to_400_°C": {"rev-vdW-DF2": "none", "r²SCAN+rVV10": "none", "optB88-vdW": "none", "RPBE": "none", "agreement": "No functional has one.", "rev-vdW-DF2, if every adsorbate crowds every other": "none", "rev-vdW-DF2, if the steps whose tops weren't found have no barrier": "none", "rev-vdW-DF2, if a metal atom can join or leave the film with one halogen, as at a kink": "none", "self-limited growth, without the window's other conditions": {"rev-vdW-DF2": "175 to 325 °C", "r²SCAN+rVV10": "200 to 350 °C", "optB88-vdW": "150 to 350 °C", "RPBE": "150 to 225 °C"}}}